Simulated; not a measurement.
{"formula": "Ca3VN3", "space_group": "Cmcm", "property": "point defect", "of": {"defect": "N vacancy", "site": ["N", "8g", 0.1928, 0.6241, 0.25]}, "method": {"name": "DD-RSH-CAM supercell at one k-point, with the atoms held where r²SCAN left them after a search in PBEsol, and corrected for its size", "program": "VASP 6.6.1, with our DFT code for the band gap and the permittivities, and pydefect 0.10.1 for the correction", "known_error": "Seven anion vacancies' levels were 0.2 eV from measured ones on average."}, "notes": ["Charges from +3 to −1 were calculated, in a supercell of 56 atoms whose images lie 9.9 Å apart. There, at one mean-value k-point, away from Γ, VASP relaxed nine defect structures with PBEsol, and then, with r²SCAN, the best at each charge that the defect held. A relaxation stops, often at its first step in the second functional, once it is predicted to gain under 4 meV more in the first or 8 meV in the second, and that gain is counted. One that runs out of steps may have up to 50 meV left. The size correction (after Kumagai and Oba) uses a static permittivity of 14 to 20 by axis. Of two sites it is on the one that is lowest at a charge of +1, by 0.50 eV in PBEsol. Its other charges were started only there, and on another site its levels may differ.", "Each charge's spin was chosen at a k-point that splits degenerate levels, and in PBEsol unless another came close there, so a higher one may be the true one."], "caution": "Some of these results are doubtful; see the notes after them.", "structure": {"cell": {"a": 8.49, "b": 10.329, "c": 5.053}, "sites": [["Ca", "4c", 0, 0.1083, 0.25], ["Ca", "8g", 0.2138, 0.3848, 0.25], ["V", "4c", 0, 0.6973, 0.25], ["N", "4c", 0, 0.8728, 0.25], ["N", "8g", 0.1928, 0.6241, 0.25]], "relaxed_in": "r²SCAN", "starting_structure": "a measured one from the Crystallography Open Database"}, "values": {"host_band_gap_eV": 2.32, "stable_charges": [2, 1, 0], "transition_levels": [{"charges": "+2/+1", "above_valence_band_eV": 0.57, "below_conduction_band_eV": 1.75}, {"charges": "+1/0", "above_valence_band_eV": 1.67, "below_conduction_band_eV": 0.65}]}, "ground_state": {"method": "r²SCAN", "program": "our DFT code", "energy_above_hull_meV_per_atom": 0, "magnetic_order": "none"}, "notes_on_the_results": {"notes": ["VASP then ran DD-RSH-CAM on five of the defect's structures and on the perfect cell, with the atoms held. Those are the states that were stable in r²SCAN or might become so, and the hybrid hasn't tested any other charge. The valence-band top is the perfect cell's highest level, moved by r²SCAN's step from its k-point to the true top, and the gap of 2.3 eV is DD-RSH-CAM's by our DFT code. DD-RSH-CAM's share of exact exchange falls from 100% at short range to 14% at long range, which is the inverse of the crystal's electronic permittivity, and is half way between at 0.4 Å. Where a band edge is made of d levels whose shell isn't full, DD-RSH-CAM's gap can be far too wide: by 1 to 3 eV in the monoxides from MnO to NiO (Liu et al., 2020, J. Phys.: Condens. Matter 32, 015502). In our tests it is 0.7 eV too wide in TiO₂, whose shell is empty, and in LiCoO₂, whose cobalt has no moment, it is 6.5 eV where HSE06 gives 4.2.", "As the Fermi level rises through the gap, the defect's charge goes from +2 to +1, then 0. (+2/+1) lies 0.57 eV above the valence-band top and 1.75 eV below the conduction-band bottom. (+1/0) lies 1.67 eV above the valence-band top and 0.65 eV below the conduction-band bottom. No negative state was found to be stable in the gap.", "Counting from the valence-band top, the study from r²SCAN's energies, in HSE06's gap of 1.9 eV, has (+2/+1) at 0.31 eV; (+1/0) at 1.20 eV. That puts (+2/+1) 1.58 eV and (+1/0) 0.69 eV below HSE06's conduction-band bottom.", "At a charge of +1, with two unpaired electrons and 77% of the atoms' spin on one V, its nearest V (at first 1.80 Å away) moves about 0.1 Å outwards. At a charge of 0, with one unpaired electron and 67% of the atoms' spin on one V, its nearest V (at first 1.80 Å away) moves about 0.1 Å outwards. At a charge of +2, with one unpaired electron and 70% of the atoms' spin on one V, its nearest V (at first 1.80 Å away) moves about 0.1 Å outwards.", "At a charge of +2, DD-RSH-CAM leaves a force of 1.0 eV/Å, net of any in the perfect cell, on an atom, so that state might gain up to some tenths of an eV by relaxing.", "The remaining notes are on the crystal's structure and ground state.", "At its size, the gap in r²SCAN is typically 20 to 40% too narrow, by our tests, and can be under half the real one."]}, "run_times": {"this_property": ["Our DFT code, r²SCAN DFPT permittivity and Born charges with their ground state (14 atoms, 90 k-points, 432-point k-mesh for the density and further k-points of its own for the field's response): 3.5 min on 4 vCPUs (Intel Xeon 6975P-C).", "Our DFT code, RPA@r²SCAN dielectric matrix at one q-point with its ground state (14 atoms, 2 k-points, 924 empty bands, 150 eV screening cutoff): 14 s on 16 vCPUs (AMD EPYC).", "Our DFT code, DD-RSH-CAM single point (14 atoms, 64 k-points): 60 s on 16 vCPUs (AMD EPYC).", "Our DFT code, DD-RSH-CAM's screened stand-in single point with band energies (14 atoms, 64 k-points, bands at 2 k-points): 82 s on 16 vCPUs (AMD EPYC).", "Our DFT code, r²SCAN single point (14 atoms, 48 k-points): 7 s on 4 vCPUs (AMD EPYC).", "Our DFT code, HSE06 single point with band energies (14 atoms, 64 k-points, bands at 2 k-points): 77 s on 16 vCPUs (AMD EPYC).", "Our DFT code, r²SCAN single point with band energies (14 atoms, 90 k-points, bands at 4 k-points): 14 s on 4 vCPUs (AMD EPYC).", "Our DFT code, r²SCAN DFPT Γ-point phonons, permittivity and Born charges with their ground state (14 atoms, 90 k-points, 432-point k-mesh for the density and further k-points of its own for the field's response): 1.8 min on 16 vCPUs (AMD EPYC).", "pydefect, finite-size charge corrections, 15 runs: 2 to 3 s each on 4 vCPUs, summing to 34 s.", "Its runs, timed or not, include those on the perfect crystal, and the semilocal search for the defect's structures."]}}